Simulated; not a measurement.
{"formula": "KZnPuS3", "space_group": "Cmcm", "property": "refractive index and optical absorption", "method": {"name": "r²SCAN+rVV10 by independent particles, moved to HSE06's gap, without excitons, local fields, phonons or spin–orbit coupling", "program": "dft", "known_error": "We have no test on magnets, and in our tests on 54 other crystals with direct gaps over 1.2 eV, it missed the refractive index measured below the gap by 3% on average."}, "notes": ["Spin–orbit coupling, which is left out, splits a partly filled f shell, and may change the gap and this spectrum markedly.", "The onsets share the error of HSE06's gap. We have no test on such magnets, and in our tests on four magnetic dioxides of actinides HSE06 missed the measured gap by 0.3 eV on average.", "Coordinates of k are in the reciprocal axes of the conventional cell.", "The remaining notes are on the crystal's structure and ground state.", "A partly filled 5f shell has several states in r²SCAN, and a calculation can end in one that is up to 0.1 eV per atom above the lowest, with another gap and another ranking of the magnetic orders.", "r²SCAN puts the filled 5f levels of plutonium too high and the empty ones too low, so the real gap may be much wider than r²SCAN's.", "r²SCAN+rVV10 can choose the wrong magnetic order, or give one to a crystal that really has none."], "caution": "Some of these results are doubtful; see the notes after them.", "values": {"refractive_index_at_long_wavelengths": 2.17, "electronic_permittivity": 4.7, "refractive_index_at_589_nm": 2.28, "refractive_index_at_589_nm_by_polarisation": {"along a": 2.42, "along b": 2.11, "along c": 2.31}, "birefringence_at_long_wavelengths": 0.208, "birefringence_at_589_nm": 0.305, "abbe_number": null, "onset_of_direct_absorption_at_1_per_μm_eV": 2.79, "onset_above_band_gap_eV": 0.55, "onset_of_direct_absorption_at_10_per_μm_eV": 2.92, "direct_absorption_at_589_nm_per_μm": 0, "efficiency_of_an_ideal_solar_cell_0.5_μm_thick_by_direct_absorption_percent": 9.0}, "structure": {"cell": {"a": 4.032, "b": 13.737, "c": 10.824}, "sites": [["K", "4c", 0, 0.2563, 0.25], ["Zn", "4c", 0, 0.5385, 0.25], ["Pu", "4a", 0, 0, 0], ["S", "4c", 0, 0.9382, 0.25], ["S", "8f", 0, 0.372, 0.5714]], "relaxed_in": "r²SCAN+rVV10", "starting_structure": "a calculated one from the Alexandria database"}, "ground_state": {"method": "r²SCAN+rVV10", "program": "dft", "energy_above_hull_meV_per_atom": 33, "magnetic_order": "ferromagnetic", "kind_of_order_is_decided_in_this_method": false}, "notes_on_the_results": {"notes": ["Every transition is moved up by 1.71 eV, which makes the least direct gap 2.36 eV, as in HSE06. The band gap in HSE06 is 2.23 eV, and without phonons nothing is absorbed between the two.", "The transition across r²SCAN+rVV10's least direct gap, at the zone-boundary point k = (0.5, 0.5, 0), is forbidden or nearly so: its Kane energy 2|p|²/m is under 0.01 eV. No transition at that point up to 3.0 eV higher has a mean Kane energy of 1 eV.", "Direct absorption that is under 1 per μm, but can still matter in a thick piece, begins at the least direct gap of 2.36 eV.", "Some polarisation reaches 1 per μm at 2.42 eV, and at 2.87 eV all of them do, a spread of 0.45 eV. By axis, it is first reached at 2.75 eV along a, 2.87 eV along b and 2.42 eV along c. In between, the strongest absorption falls back to 0.94 per μm, at 2.56 eV.", "Up to 9 eV, the mean ε₂, smoothed by 0.1 eV, has peaks of 2.4 at 3.0 eV, 2.7 at 5.0 eV and 6.8 at 7.3 eV.", "The mean index rises by 0.1245 from 656 to 486 nm, for an Abbe number of 10.3, which doesn't count, since the crystal absorbs at or near those wavelengths.", "Sunlight (AM1.5G) offers 10.1 mA/cm² above the band gap of 2.23 eV, of which a film 500 nm thick on a mirror, with no reflection at its front, absorbs 5.1 by direct transitions. With only the radiative loss of a perfect absorber with that gap, a film's efficiency would be 9.0%. That is as uncertain as the absorption near the edge.", "The shift exceeds the gap that it corrects, so the strength of the absorption near the edge is uncertain. Where that absorption is strong, the index is uncertain too, even at long wavelengths. In a magnet one shift for all transitions is crude, and those within an ion's own shell, which colour many such crystals, are missing. With Pu, spin–orbit coupling could lower the edge by anything from almost nothing to about 1.2 eV, and no value from this spectrum is corrected for that. If p, d or f levels of Pu form a band edge, spin–orbit coupling mixes them, which can brighten a weak or forbidden transition, though not one that parity forbids, and can shrink the spread between polarisations. r²SCAN+rVV10 misplaces the f levels of Pu, so the transitions from or to them are unreliable.", "The remaining notes are on the crystal's structure and ground state.", "The ground state's moments on plutonium are the spins alone, without the orbital moments that spin–orbit coupling brings. The real moments on plutonium, and their order, may be quite different, or they may vanish.", "The magnetic order is undecided, since the lowest states are too close to rank with confidence."]}, "run_times": {"this_property": ["HSE06 single point with band energies, 2 runs (12 atoms, 24 k-points, bands at 4 k-points, spin-polarised): 4.3 to 11 min each on 16 vCPUs (Intel Xeon).", "PBEsol+U single point, 2 runs (12 atoms, 12 k-points, spin-polarised): 12 to 22 s each on 4 vCPUs (Intel Xeon).", "PBEsol+U search for the lowest filling of the orbitals (12 atoms, 12 k-points, spin-polarised, light settings): 79 s on 4 vCPUs (Intel Xeon).", "r²SCAN+rVV10 single point with independent-particle optics, 2 runs (12 atoms, 160 k-points, spin-polarised): 38 s (1 k-point for the optics, 43 empty bands) and 9.2 min (79 empty bands, k·p interpolation between the k-points) on 16 vCPUs.", "Together these used 6.7 vCPU-hours."]}}